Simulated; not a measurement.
{"formula": "La6As2PS3", "space_group": "C2/m", "property": "optical response and colour of a metal", "method": {"name": "r²SCAN+rVV10", "program": "dft", "known_error": "In our tests on 21 metals, its reflectance near 633 nm missed the measured one by 4 percentage points in the median, but by 19 to 28 in copper, TiN and AuAl₂, and in an earlier test by 38 in VN."}, "notes": ["The spectrum is that of independent particles, without local fields or spin–orbit coupling. The free electrons' damping isn't calculated, but taken as 0.1 eV. The transitions between bands are smeared by 0.1 eV, and their lifetimes, which would smooth peaks and dips, are left out.", "A reflectance is a flat surface's at normal incidence, and the colour is that of its mirror reflection in daylight. They and ε are means over polarisations. The film is free-standing and has that mean ε, and the sunlight is AM1.5G. The sphere is far smaller than the wavelength, and a value for a range is a mean over photon energy.", "r²SCAN+rVV10 misplaces the f levels of La, so the transitions from or to them are unreliable.", "The lowest plasmon is taken as the first energy at which ε₁ rises through zero with an ε₂ under 2, or under 5 if that zero is sharp. The strongest peak of energy loss can lie far higher."], "structure": {"cell": {"a": 18.476, "b": 4.251, "c": 8.477, "beta": 102.81}, "sites": [["La", "4i", 0.1648, 0, 0.0804], ["La", "4i", 0.1659, 0, 0.5846], ["La", "4i", 0.4993, 0, 0.2451], ["As", "4i", 0.3335, 0, 0.6668], ["P", "2a", 0, 0, 0], ["S", "2c", 0, 0, 0.5], ["S", "4i", 0.3327, 0, 0.1665]], "relaxed_in": "r²SCAN+rVV10", "starting_structure": "a calculated one from the Alexandria database"}, "values": {"unscreened_plasma_energy_of_free_electrons_eV": 4.0, "least_unscreened_plasma_energy_over_polarisations_eV": 3.83, "polarisation_of_plasmon_and_onset": "none, as they are those of the mean ε", "lowest_plasmon_eV": 1.53, "interband_onset_eV": null, "width_of_clear_window_above_plasmon_eV": 0.47, "reflectance_percent": {"450 nm": 28, "550 nm": 24, "633 nm": 15, "650 nm": 13}, "permittivity_at_633_nm": {"ε1": 5.1, "ε2": 1.0}, "interband_ε2": {"0.5 eV": 4.5, "0.75 eV": 1.2, "1 eV": 0.51, "1.25 eV": 0.31, "1.5 eV": 0.27, "2 eV": 1.0, "3 eV": 5.4, "5 eV": 6.9}, "colour_CIELAB": {"L*": 55, "a*": -9, "b*": -8, "C*": 12}, "sunlight_absorbed_by_an_opaque_piece_percent": 56, "daylight_through_a_10_nm_film_percent": 68, "width_of_hyperbolic_range_eV": 0.0, "absorption_of_a_small_sphere_in_water_um2_per_um3": {"400 to 700 nm": 9.3, "700 to 1350 nm": 24}, "mean_interband_ε2_from_800_to_2500_nm": 0.95}, "ground_state": {"method": "r²SCAN+rVV10", "program": "dft", "energy_above_hull_meV_per_atom": 4, "magnetic_order": "none"}, "notes_on_the_results": {"notes": ["The free electrons' plasma energy is 4.00 eV (4.2 at 32° from a, 3.9 along b and 3.8 at 44° from c). With the transitions between bands, the lowest plasmon lies at 1.53 eV, where the mean ε₁ rises through zero and ε₂, with the free electrons' part, is 0.72.", "Up to 8 eV, the mean ε₂ of the transitions between bands has local peaks of 6.2 at 2.8 eV and 8.2 at 7.2 eV. It is already over 1 at 0.3 eV, the lowest energy that is looked at, so no onset is given. But it falls under 1 higher up. Counting only energies below 5 eV, it stays there longest from 0.80 eV, and that stretch ends at 2.00 eV. It stays under 1 from the plasmon up to 2.00 eV, which is a clear window of 0.47 eV.", "At 633 nm, depending on the polarisation, the reflectance runs from 14 to 16%, a contrast of 2 points.", "Between 0.5 and 5 eV, a small sphere of it in water absorbs with its most prominent peak at 1.32 eV, where its cross-section for each volume is 141 μm² per μm³ and ε is −3.5 + 0.94i. The sphere's plasmon needs ε₁ near −3.5 and a small ε₂.", "From 7.02 eV to 7.27 eV, ε₁ is negative for one polarisation and positive for another. But to count as hyperbolic it has to be larger in size than ε₂ in both, and no such range is 0.05 eV wide. Within that stretch it comes nearest at 7.17 eV, where ε is −1.1 + 8.2i at 48° from a and 1.1 + 8.2i at 36° from c."]}, "run_times": {"this_property": ["r²SCAN+rVV10 single point with independent-particle optics (12 atoms, 200 k-points, 100-point k-mesh for the optics, 222 bands, k·p interpolation between the k-points): 98 s on 16 vCPUs (AMD EPYC)."]}}